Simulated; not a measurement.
{"formula": "Y3TaO7", "space_group": "C222_1", "property": "a calculation that gave no result", "of": {"calculation": "a search for hops in a learned potential", "settings": {"ion": "O", "by": "interstitial"}}, "method": {"name": "a search for hops in a learned potential, for the crystal as relaxed in r²SCAN", "program": "UPET 0.3.1, and the DFT code"}, "notes": ["The remaining notes are on the crystal's structure and ground state.", "In a wide-gap oxide of Ti, V, Nb, Ta, Mo or W, the gap in r²SCAN is typically 0 to 15% below the measured edge of absorption, by our tests."], "structure": {"cell": {"a": 7.505, "b": 10.491, "c": 7.432}, "sites": [["Y", "4a", -0.0324, 0, 0], ["Y", "8c", 0.2328, 0.2675, 0.2579], ["Ta", "4a", 0.4982, 0, 0], ["O", "4b", 0, 0.1396, 0.25], ["O", "4b", 0, 0.433, 0.25], ["O", "4b", 0, 0.8712, 0.25], ["O", "8c", 0.1804, 0.3717, 0.5425], ["O", "8c", 0.2046, 0.3772, 0.9755]], "relaxed_in": "r²SCAN", "starting_structure": "a measured one from the Crystallography Open Database"}, "ground_state": {"method": "r²SCAN", "program": "dft", "energy_above_hull_meV_per_atom": 0, "magnetic_order": "none"}, "notes_on_the_results": {"notes": ["No barrier is given for interstitial O, since the search in the learned potential failed to reach the saddle of a hop that may decide the barrier, and a second search, in PET-OMat, gave no sound path either. So DFT had no sound path to calculate. The search ran in the learned potential PET-MAD, in a supercell of 88 atoms that repeats every 10.6 Å, with the crystal's lattice held. The interstitial and its saddles were then relaxed again in a cell of 176 atoms (12.9 Å), whose energies are given. The potential has no notion of charge. The interstitial is at (0.50, 0.12, 0.25), with 2 Ta at 2.05 Å and 2 Y at 2.33 Å. Energies are counted from the interstitial's lowest form. The lowest hops are one in which 2 atoms move together, by 4.17 and 2.05 Å, with its saddle at 3.09 eV (2.21 in the smaller cell); one in which 2 atoms move together, by 3.66 and 2.05 Å, at 3.13 eV (2.18 in the smaller cell); one in which 2 atoms move together, by 4.03 and 3.62 Å, at 3.28 eV in the smaller cell; one in which 2 atoms move together, by 3.62 and 2.27 Å, at 4.09 eV (3.16 in the smaller cell). A saddle that is given only for the smaller cell couldn't be followed into the larger. Of 22 candidate hops, 4 were followed to a saddle. As the potential relaxes them, without DFT, the hops that it followed to a saddle cross the crystal in the ac plane at 3.09 eV, which is at best an upper limit. That figure doesn't count as a value. Halfway along, and roughly relaxed by the potential in the smaller cell, one hop whose saddle wasn't reached lies at 1.95 eV. The search broke down there, so that is no result. Its band had its highest image at 39.71 eV when given up, which is no result either. The search was then repeated with PET-OMat as the potential. As the potential relaxes them, without DFT, the hops that it followed to a saddle cross the crystal along a at 1.78 eV, which is at best an upper limit. That figure doesn't count as a value. Halfway along, and roughly relaxed by the potential in the smaller cell, one hop whose saddle wasn't reached lies at 1.18 eV. The search broke down there, so that is no result. Its band had its highest image at 3.14 eV when given up, which is no result either. Every barrier, place, length and energy here, but the perfect crystal's, comes from structures that the learned potential relaxed and DFT didn't. Fixed settings of the search for hops, unless a run says otherwise: BFGS relaxes the defect's forms to 0.015 eV/Å or for 150 steps, whichever comes first. A band starts with 5 to 9 images between its ends, and has springs of 1 eV/Å² and the improved tangent. FIRE moves it to 0.3 eV/Å or for 25 steps, and then, with its top image climbing and looser limits for the others, to 0.04 eV/Å or for 80 steps. A band that passes a resting place is split there. A top image that hasn't settled is then moved on its own, by BFGS. A hop is given up if its ends relax to other places, if over 0.12 eV/Å is left on its top image, or if an atom jumps over 2.2 Å between images. In a larger cell BFGS relaxes each form and saddle to 0.01 eV/Å or for 110 steps, with a saddle kept from moving along its band. Any band still running 120 minutes into the search is stopped, and so is any relaxation at 180 minutes. Within one search, any second potential only recalculates the energies, with no atom moved, and its figures aren't given here."]}, "run_times": {"this_calculation": ["The learned potential PET-MAD, relaxations and nudged elastic bands for an interstitial's hops (89 atoms, at least 4 paths, minima and saddles relaxed again with 177 atoms): 2.1 h on 16 vCPUs (AMD EPYC).", "The learned potential PET-OMat, relaxations and nudged elastic bands for an interstitial's hops (89 atoms, at least 17 paths, minima and saddles relaxed again with 177 atoms): 2.1 h on 16 vCPUs (AMD EPYC).", "Together these used 67 vCPU-hours."]}}